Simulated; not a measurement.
{"formula": "K2CeCu2Se4", "space_group": "C2/m", "property": "orbital make-up of the electronic states", "method": {"name": "r²SCAN+rVV10, with Löwdin's projections of the states", "program": "our DFT code", "known_error": "In our tests on 61 crystals, our DFT code and VASP agreed within 0.05 eV on a centre and 1 point on a share nine times in ten, but another choice of orbitals often changes a share by 10 to 60% of itself, and typically moves a centre by 0.1 eV, or by 0.3 for an early metal's d and 0.7 for a metal's p."}, "notes": ["Our DFT code projects the states on free atoms' orbitals, made orthogonal by Löwdin's method, and our own script averages over energy, so counts and shares are approximate.", "A shell's centre is the mean energy of the middle 80% of its filled states, over all its element's atoms, and its marks are the means around their 10% and 90% points. Its count includes its share of the bonds, so a formally empty shell has one too.", "Energies are from the valence-band top, and states are counted down to −12 eV, or −17 for K 3p, Ce 5d and Se 4p. A shell may have gaps between its marks, so its centre is a mean and needn't be a level. Weight in a distant band can pull a mark far out, and the centre too.", "The shares of the highest filled and the lowest empty state are means over any states that are degenerate with them. Those within 0.3 eV can differ, since a flatter band nearby can outweigh that state.", "The rest of the states lies in shells that aren't named, such as most elements' outer s, or in no orbital, as between the atoms. Most metals' empty p shells aren't projected on, so their neighbours' counts and shares take in part of that weight.", "The d shell of Ce is wide enough to take in part of the neighbours' states, so its weight in the filled states can be too high.", "These states are calculated without spin–orbit coupling, which would split Ce 4f and Se 4p.", "The remaining notes are on the crystal's structure and ground state.", "r²SCAN leaves the 4f electron of trivalent Ce at the Fermi level, which can make an insulator a metal. A partly filled 4f shell has several states in r²SCAN, and a calculation can end in one that is up to 0.1 eV per atom above the lowest.", "r²SCAN+rVV10 puts Cu's and Ag's filled d levels too high, so such a compound's gap is typically 0.6 to 1.1 eV too narrow, and can close."], "caution": "The crystal's structure or ground state is in some doubt; see the notes after the results.", "values": {"filled_shells": {"K 3p": {"electrons_per_atom": 6.0, "centre_eV": -14.29, "lower_mark_eV": -14.4, "upper_mark_eV": -14.0}, "Ce 5d": {"electrons_per_atom": 2.2, "centre_eV": null, "lower_mark_eV": null, "upper_mark_eV": -1.3}, "Ce 4f": {"electrons_per_atom": 1.1, "centre_eV": -1.18, "lower_mark_eV": -2.9, "upper_mark_eV": -0.4}, "Cu 3d": {"electrons_per_atom": 9.7, "centre_eV": -2.08, "lower_mark_eV": -3.5, "upper_mark_eV": -0.8}, "Se 4p": {"electrons_per_atom": 4.8, "centre_eV": -2.88, "lower_mark_eV": -4.5, "upper_mark_eV": -0.9}}, "shares_within_0.3_eV_of_the_valence_band_top_percent": {"Se 4p": 44, "Cu 3d": 41, "Ce 4f": 10, "Ce 5d": 3, "the rest": 2}, "shares_within_0.3_eV_of_the_conduction_band_bottom_percent": {"Ce 4f": 96, "Se 4p": 2, "Ce 5d": 1, "Cu 3d": 1, "the rest": 1}, "shares_of_the_highest_filled_state_percent": {"Se 4p": 41, "Cu 3d": 35, "Ce 4f": 23, "the rest": 1}, "shares_of_the_lowest_empty_state_percent": {"Ce 4f": 99, "the rest": 1}}, "structure": {"cell": {"a": 14.856, "b": 4.088, "c": 7.779, "beta": 109.84}, "sites": [["K", "4i", 0.1358, 0, 0.5625], ["Ce", "2a", 0, 0, 0], ["Cu", "4i", 0.3192, 0, 0.0117], ["Se", "4i", 0.2025, 0, 0.18], ["Se", "4i", 0.4786, 0, 0.2418]], "relaxed_in": "r²SCAN+rVV10", "starting_structure": "a calculated one, made by putting other elements into a structure from the Materials Project or the Crystallography Open Database and relaxing it with the learned potential PET-OMat"}, "ground_state": {"method": "r²SCAN+rVV10", "program": "our DFT code", "energy_above_hull_meV_per_atom": 0, "magnetic_order": "none"}, "notes_on_the_results": {"notes": ["Part of Ce 5d lies far down, among the s bands, which pull its lower mark down to −11.9 eV, and can pull its centre too, which comes out at −3.88 eV, so neither is given as a value.", "The highest energy at which K 3p holds most of the states is −14.17 eV, and the next band begins 0.50 eV above that.", "The remaining notes are on the crystal's structure and ground state.", "Its Ce comes out tetravalent, with no moment, which is doubtful in a compound without N, O, F or Cl: in our tests Ce was trivalent in all 30 such compounds that had a gap and a measured structure, though most of their formulas ask for that. So the real crystal, if it exists, may have moments on Ce, and then a narrower gap or none, whatever the method's usual error."]}, "run_times": {"this_property": ["Our DFT code, r²SCAN+rVV10 single point with density of states (9 atoms, 256 k-points, 1,568-point k-mesh for the density of states): 3.0 min on 16 vCPUs (Intel Xeon)."]}}